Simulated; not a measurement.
{"formula": "Cs2RbIrO4", "space_group": "I-4m2", "property": "magnetic ground state among collinear orders", "method": {"name": "r²SCAN", "program": "The DFT code, and the DFT code for spin–orbit coupling, in r²SCAN's locally collinear form", "known_error": "On insulators without a U in our tests, it told rightly whether a magnet has a net moment or is an antiferromagnet in 124 of 135, missed measured ordered moments by 0.4 μB on average, and gave an order to 9 of 22 that really have none. Its competing phases and elements may have used any of our builds. Put on one zero, their energies agreed within 0.13 meV per atom in nine of ten, but about one magnetic run in fifty ended in another state."}, "notes": ["The moments are spins alone, and a site's is that within a sphere whose radius is about 0.4 of its atom's shortest bond. That holds only a third to three quarters of a 4d or 5d ion's spin.", "The values with spin–orbit coupling rest on a further run, with no atom moved and the spins started along c. All the others leave it out.", "The magnetic orders were compared without spin–orbit coupling, which is strong on Ir, and can change which is lowest."], "caution": "Some of these results are doubtful; see the notes after them.", "structure": {"cell": {"a": 6.779, "c": 7.638}, "sites": [["Cs", "2a", 0, 0, 0], ["Cs", "2c", 0, 0.5, 0.25], ["Rb", "2b", 0, 0, 0.5], ["Ir", "2d", 0, 0.5, 0.75], ["O", "8h", 0.3067, 0.8067, 0.25]], "relaxed_in": "r²SCAN", "starting_structure": "a calculated one from the Alexandria database"}, "values": {"magnetic_order": "antiferromagnetic", "kind_of_order_is_decided_in_this_method": true, "net_moment_μB_per_formula_unit": 0.0, "site_moments_μB": {"Ir": [0.67, -0.67], "O": [0.21, -0.21]}, "with_spin_orbit": {"sizes_of_spin_moments_μB": {"Ir": 0.62, "O": 0.2}}, "without_it_on_the_same_k_points": {"sizes_of_spin_moments_μB": {"Ir": 0.67, "O": 0.21}}, "list_of_orders": [{"order": "the ground state's order (spins opposed in half of the Ir–Ir pairs at 6.13 Å and half at 6.78 Å)", "energy_meV_per_magnetic_atom": -1.2}, {"order": "spins opposed in all of the Ir–Ir pairs at 6.13 Å and none at 6.78 Å", "energy_meV_per_magnetic_atom": -1.0}, {"order": "spins opposed in half of the Ir–Ir pairs at 6.13 Å and all at 6.78 Å", "energy_meV_per_magnetic_atom": -0.9}, {"order": "parallel spins", "energy_meV_per_magnetic_atom": 0}]}, "ground_state": {"method": "r²SCAN", "program": "The DFT code, and the DFT code for spin–orbit coupling, in r²SCAN's locally collinear form", "energy_above_hull_meV_per_atom": 12}, "notes_on_the_results": {"notes": ["By their coarse meshes of k-points, the list's energies can be several meV off.", "Spins are opposed in half of the Ir–Ir pairs at 6.13 Å and in half at 6.78 Å. The spins form alternating (101) layers, 5.1 Å apart. With its spins parallel, the net moment is 2.00 μB per formula unit, which counts the spin outside the spheres too.", "This is the lowest state found from five collinear starts. The list's distances and energies, per Ir, are from rougher runs with fewer k-points, on the structure relaxed from parallel spins. With the full k-points, and relaxed only where that promised a gain, this state lies 1.2 meV per Ir below parallel spins. Relaxing this order promised next to no gain, so its structure is the one to which the parallel start relaxed. The list leaves out the state without moments, which lies at +675.", "Without a U, the gap in r²SCAN of a compound with moments on an open d shell can be several times too narrow.", "The two runs' gaps are 0.52 eV with the coupling and 0.57 eV without it, and the gap that is given adds that change to the ground state's own.", "With spin–orbit coupling, Ir's spin density can point many ways within each atom, and r²SCAN has no unique form for that. The run with it takes the locally collinear form, which follows the spin's direction at each point. The gap and Ir's spin can depend strongly on that choice, and on the code. The projected form, which is the DFT code's default and takes only the spin along one axis, tends to give narrower gaps, and the multicollinear form wider ones. None is known to be the most accurate.", "The integral of the spin density's size, whatever its direction, is 2.15 μB per formula unit with the coupling and 2.21 without it."]}}